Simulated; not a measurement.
{"formula": "Sm3MnGaS7", "space_group": "P6_3", "property": "magnetic ground state among collinear orders", "method": {"name": "r²SCAN", "program": "our DFT code", "known_error": "On insulators without a U in our tests, it told rightly whether a magnet has a net moment or is an antiferromagnet in 124 of 135, missed measured ordered moments by 0.4 μB on average, and gave an order to 9 of 22 that really have none. Its competing phases and elements may have used one too. Put on one zero, their energies agreed within 0.13 meV per atom in nine of ten, but about one magnetic run in fifty ended in another state."}, "notes": ["The moments are spins alone, and a site's is that within a sphere whose radius is about 0.4 of its atom's shortest bond.", "Sm is calculated as trivalent, with its 4f electrons held in the core, so their moment and levels are left out. Its PAW file is pslibrary's, regenerated with an added f projector that was set by agreement with VASP.", "Sm's empty 4f level may really lie below the conduction band, and narrow the gap."], "caution": "Some of these results are doubtful; see the notes after them.", "structure": {"cell": {"a": 9.863, "c": 6.159}, "sites": [["Sm", "6c", 0.1511, 0.3781, 0], ["Mn", "2a", 0, 0, 0.31], ["Ga", "2b", "1/3", "2/3", 0.4223], ["S", "2b", "1/3", "2/3", 0.7868], ["S", "6c", 0.1, 0.2398, 0.5751], ["S", "6c", 0.0928, 0.5728, 0.2692]], "relaxed_in": "r²SCAN", "starting_structure": "a calculated one from the Materials Project"}, "values": {"magnetic_order_without_4f_moments": "antiferromagnetic", "kind_of_order_is_decided_in_this_method": true, "net_moment_without_4f_moments_μB_per_formula_unit": 0.0, "site_moments_without_4f_moments_μB": {"Mn": [4.2, -4.2]}, "list_of_orders": [{"order": "the ground state's order (spins opposed in all of the Mn–Mn pairs at 3.10 Å and none at 9.85 Å)", "energy_meV_per_magnetic_atom": -88}, {"order": "spins opposed in all of the Mn–Mn pairs at 3.10 Å and 2/3 at 9.85 Å", "energy_meV_per_magnetic_atom": -88}, {"order": "spins opposed in half of the Mn–Mn pairs at 3.10 Å and none at 9.85 Å", "energy_meV_per_magnetic_atom": -47}, {"order": "spins opposed in half of the Mn–Mn pairs at 3.10 Å and 2/3 at 9.85 Å", "energy_meV_per_magnetic_atom": -47}, {"order": "parallel spins", "energy_meV_per_magnetic_atom": 0}]}, "ground_state": {"method": "r²SCAN", "program": "our DFT code", "energy_above_hull_meV_per_atom": 0}, "notes_on_the_results": {"notes": ["By their coarse meshes of k-points, the list's energies can be several meV off.", "Spins are opposed in all of the Mn–Mn pairs at 3.08 Å. The spins form alternating (001) layers, 3.1 Å apart.", "This is the lowest state found from six collinear starts. The list's distances and energies, per Mn, are from rougher runs with fewer k-points, on the structure relaxed from parallel spins. With the two compared states relaxed and with the full k-points, this state lies 92 meV per Mn below parallel spins. The list leaves out further states, from −0.6 up.", "Without a U, the gap in r²SCAN of a compound with moments on an open d shell can be several times too narrow."]}}